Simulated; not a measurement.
{"formula": "Ca3Cu2O4Cl2", "space_group": "I4/mmm", "property": "a calculation that gave no result", "of": {"calculation": "magnetocrystalline anisotropy", "settings": {"functional": "r2SCAN", "self-consistent": false}}, "method": {"name": "magnetocrystalline anisotropy, for the crystal as relaxed in r²SCAN+U (U = 3 eV on Cu)", "program": "dft"}, "notes": ["The remaining notes are on the crystal's structure and ground state.", "In our tests on ten oxides and oxychlorides of divalent Cu, the gap in r²SCAN with a U missed measured ones by 0.4 eV on average, and was from 1.0 too narrow to 0.4 too wide.", "r²SCAN+U can choose the wrong magnetic order, or give one to a crystal that really has none."], "structure": {"cell": {"a": 3.853, "c": 21.43}, "sites": [["Ca", "2a", 0, 0, 0], ["Ca", "4e", 0, 0, 0.1458], ["Cu", "4e", 0, 0, 0.4283], ["O", "8g", 0, 0.5, 0.0741], ["Cl", "4e", 0, 0, 0.2994]], "relaxed_in": "r²SCAN+U (U = 3 eV on Cu)", "starting_structure": "a calculated one from the Materials Project"}, "ground_state": {"method": "r²SCAN+U", "program": "dft", "energy_above_hull_meV_per_atom": 0, "magnetic_order": "antiferromagnetic"}, "notes_on_the_results": {"notes": ["The anisotropy is not settled, since the spins' response to spin–orbit coupling could not be solved in second variation. Self-consistent runs, which don't need that response, weren't made."]}, "run_times": {"this_calculation": ["r²SCAN single point with force-theorem magnetic anisotropy, stopped by an error (22 atoms, 36 k-points, spin-polarised): 34 s on 16 vCPUs (AMD EPYC).", "r²SCAN single point, 2 runs (22 atoms, spin-polarised): 33 s (36 k-points) and 45 s (60 k-points) on 4 vCPUs (AMD EPYC).", "pymatgen, Ewald sums of magnetic dipoles: 1 s on 4 vCPUs (Intel Xeon).", "Together these used 14 vCPU-minutes."]}}